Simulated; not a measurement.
{"formula": "PbTmInCl6", "space_group": "P-31c", "property": "refractive index and optical absorption", "method": {"name": "r²SCAN+rVV10 by independent particles, moved to HSE06's gap, without excitons, local fields, phonons or spin–orbit coupling", "program": "Our DFT code (and our DFT code for the ground state's spin–orbit coupling)", "known_error": "We have no test with 4f electrons held in the core, and in our tests on 54 other crystals with direct gaps over 1.2 eV, it missed the refractive index measured below the gap by 3% on average."}, "notes": ["If p, d or f levels of Pb form a band edge, spin–orbit coupling mixes them, which can brighten a weak or forbidden transition, though not one that parity forbids, and can shrink the spread between polarisations. The 4f electrons of Tm are held in the core, so every transition from or to them is missing, and the real crystal can absorb light below these onsets.", "The onsets share the error of HSE06's gap. In our tests on ten halides of Tl or Pb, HSE06 without spin–orbit coupling missed the measured gap by 0.3 eV on average, either way.", "In our tests on five halides of Tl or Pb, HSE06's gap with the coupling was 0.4 to 1.0 eV narrower than the measured one.", "The remaining notes are on the crystal's structure and ground state.", "Tm is calculated as trivalent, with its 4f electrons held in the core, so their moment and levels are left out. Its PAW file is pslibrary's, regenerated with an added f projector that was set by agreement with VASP.", "Tm's empty 4f level may really lie below the conduction band, and narrow the gap.", "The gap in r²SCAN+rVV10 is usually too narrow, unless a real 4f level lies inside it.", "With spin–orbit coupling a gap in r²SCAN+rVV10 is usually too narrow, so it needn't be nearer the real one than the gap without."], "structure": {"cell": {"a": 7.234, "c": 12.539}, "sites": [["Pb", "2c", "1/3", "2/3", 0.25], ["Tm", "2d", "2/3", "1/3", 0.25], ["In", "2b", 0, 0, 0], ["Cl", "12i", 0.03, 0.3841, 0.6304]], "relaxed_in": "r²SCAN+rVV10", "starting_structure": "a calculated one from the Alexandria database"}, "values": {"refractive_index_at_long_wavelengths": 1.9, "electronic_permittivity": 3.62, "refractive_index_at_589_nm": 1.96, "refractive_index_at_589_nm_by_polarisation": {"across c": 1.98, "along c": 1.93}, "birefringence_at_long_wavelengths": 0.049, "birefringence_at_589_nm": 0.053, "abbe_number": 21, "onset_of_direct_absorption_at_1_per_μm_eV": 4.36, "onset_above_band_gap_eV": 0.06, "onset_of_direct_absorption_at_10_per_μm_eV": 4.57, "direct_absorption_at_589_nm_per_μm": 0, "efficiency_of_an_ideal_solar_cell_0.5_μm_thick_by_direct_absorption_percent": 0.0}, "ground_state": {"method": "r²SCAN+rVV10", "program": "Our DFT code, and our DFT code for spin–orbit coupling", "energy_above_hull_meV_per_atom": 48, "magnetic_order_without_4f_moments": "none"}, "notes_on_the_results": {"notes": ["Every transition is moved up by 0.58 eV, which makes the least direct gap 4.30 eV, as in HSE06. That is also its band gap.", "The transition across r²SCAN+rVV10's least direct gap, at Γ, is forbidden or nearly so: its Kane energy 2|p|²/m is under 0.01 eV. The first transition at that point whose mean Kane energy is 1 eV or more lies 0.04 eV higher.", "Some polarisation reaches 1 per μm at 4.33 eV, and at 4.52 eV all of them do, a spread of 0.19 eV. By axis, it is first reached at 4.52 eV across c and 4.33 eV along c.", "Up to 11 eV, the mean ε₂, smoothed by 0.1 eV, has peaks of 3.4 at 4.8 eV, 4.8 at 6.3 eV, 6.0 at 6.9 eV and 3.2 at 10.6 eV.", "The mean indices, the absorption, its onsets and the efficiency are from n and k averaged over the three principal polarisations, whose permittivities are the eigenvalues of the complex tensor. The electronic permittivity is the mean of those eigenvalues in the static limit, and so needn't be the mean index squared.", "Spin–orbit coupling, which is left out, narrows the least direct gap by an estimated 0.63 eV, and may move the onsets by as much. That estimate is from r²SCAN's gaps with and without the coupling, in our DFT code.", "The remaining notes are on the crystal's structure and ground state.", "The earlier builds can't add it with PAW files that hold 4f electrons in the core. The two runs' gaps are 3.03 eV with the coupling and 3.72 eV without it, and the gap that is given adds that change to the ground state's own."]}, "run_times": {"this_property": ["Our DFT code, HSE06 single point with band energies (18 atoms, 12 k-points, bands at 5 k-points): 4.6 min on 16 vCPUs (Intel Xeon).", "Our DFT code, r²SCAN+rVV10 single point with independent-particle optics (18 atoms, 48 k-points, 189 bands, k·p interpolation between the k-points): 2.4 min on 4 vCPUs (Intel Xeon).", "Our DFT code, r²SCAN+rVV10 single point with independent-particle optics (18 atoms, 48 k-points, 1 k-point for the optics, 57 empty bands): 67 s on 4 vCPUs (Intel Xeon).", "Together these used 88 vCPU-minutes."]}}